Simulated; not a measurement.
{"formula": "NiV2Se4", "space_group": "C2/m", "property": "magnetic ground state among collinear orders", "method": {"name": "r²SCAN", "program": "dft", "known_error": "On metals of V to Ni other than oxides and halides in our tests, it told rightly whether a magnet has a net moment or is an antiferromagnet in 82 of 96, made strong magnets' net moments 14% too large on average, and gave moments to 13 of 22 that have no magnetic order."}, "notes": ["The moments are spins alone, and a site's is that within a sphere whose radius is about 0.4 of its atom's shortest bond.", "A label such as Se1 counts that element's sites, in the structure's order.", "r²SCAN can give a metal moments that are too large, or that the real one lacks, and can choose the wrong order."], "caution": "Some of these results are doubtful; see the notes after them.", "structure": {"cell": {"a": 13.004, "b": 3.636, "c": 6.202, "beta": 116.37}, "sites": [["Ni", "2a", 0, 0, 0], ["V", "4i", 0.2585, 0, 0.2992], ["Se", "4i", 0.112, 0, 0.4474], ["Se", "4i", 0.3647, 0, 0.0211]], "relaxed_in": "r²SCAN", "starting_structure": "a measured one from the Crystallography Open Database"}, "values": {"magnetic_order": "antiferromagnetic", "kind_of_order_is_decided_in_this_method": true, "net_moment_μB_per_formula_unit": 0.0, "site_moments_μB": {"Ni": [1.24, -1.24], "V": [1.83, -1.83], "Se1": [0.12, -0.12, 0.07, -0.07], "Se2": [0.12, -0.12, 0.02, -0.02]}, "list_of_orders": [{"order": "the ground state's order (spins opposed in half of the Ni–V pairs at 3.01 Å, none of the V–V pairs at 3.17 Å, none at 4.07 Å and half of the Ni–V pairs at 4.74 Å)", "energy_meV_per_magnetic_atom": -15.7}, {"order": "spins opposed in none of the Ni–V pairs at 3.01 Å, none of the V–V pairs at 3.17 Å, all at 4.07 Å and none of the Ni–V pairs at 4.74 Å", "energy_meV_per_magnetic_atom": -8.7}, {"order": "Ni opposed to V (spins opposed in all of the Ni–V pairs at 3.01 Å, none of the V–V pairs at 3.17 Å, none at 4.07 Å and all of the Ni–V pairs at 4.74 Å)", "energy_meV_per_magnetic_atom": -0.1}, {"order": "parallel spins", "energy_meV_per_magnetic_atom": 0}]}, "ground_state": {"method": "r²SCAN", "program": "dft", "energy_above_hull_meV_per_atom": 15}, "notes_on_the_results": {"notes": ["By their coarse meshes of k-points, the list's energies can be several meV off.", "Its volume ends 8% larger than in the measured structure from which it began, which is beyond the usual error.", "Learned potentials relaxed some other structures of this formula and put them higher, and DFT didn't calculate them, so one may still be lower.", "Spins are opposed in half of the Ni–V pairs at 3.03 Å and in none of the V–V pairs at 3.17 Å. The spins form (100) layers 2.9 Å apart, two up and two down.", "This is the lowest state found from 15 collinear starts. The list's distances and energies, per Ni or V atom, are from rougher runs with fewer k-points, on the structure relaxed from parallel spins. With the two compared states relaxed and with the full k-points, this state lies 20 meV per Ni or V atom below parallel spins. The list leaves out further states, from +3.3 up.", "In its magnetic order, a distortion shifts atoms by up to 0.02 Å, which is averaged out in the structure that is given. Before that averaging, half of V has 6 Se at 2.47 to 2.65 Å and half has 6 Se at 2.44 to 2.66 Å; Ni has 6 Se at 2.48 to 2.59 Å.", "The ground state's bands, in r²SCAN, touch or overlap only slightly, and that functional can close a real gap."]}}